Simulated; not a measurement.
{"material": "amorphous ZrO₂ on GaAs", "family": "amorphous insulators on silicon, germanium and other cubic channels", "design": {"channel": "GaAs", "host": "Zr", "guest": null, "share": 0.5, "nitrogen": 0}, "what": "one periodic stack of amorphous ZrO₂ and GaAs(001), with two interfaces", "formula": "Ga48Zr42As40O96", "method": "A stack is periodic, with two abrupt interfaces on GaAs(001), and has no native oxide, interlayer, hydrogen or fixed charge. Both of the channel's faces end in Ga. The insulator has just enough extra anions to take the electrons of the faces' cut bonds. The insulator was melted and quenched between the faces by the learned potential PET-MAD, with every mass set to 25 u, under restraints that keep the channel whole, its back bonds free of anions, the anions apart and the film unpolarised. Then r²SCAN relaxed it for up to about eight steps at one k-point, with the channel's inner planes held, and lined up the two sides by the potentials at their atoms. The insulator's edges are medians over 6 cells of the glass alone, which PET-MAD quenched and r²SCAN relaxed. They are from PBE0 with 1/ε∞ of exact exchange, in one snapshot of PET-MAD's zero-point and 300 K vibrations. The channel's edges are HSE06's at r²SCAN's lattice, with the valence edge raised as spin–orbit coupling raises r²SCAN's. The code is our DFT code, but for the channel's lattice and spin–orbit shift and the glass's ε∞, which are VASP's.", "check_against_measurements": {"summary": "This method failed its check, against internal photoemission from one group on 12 channels and photoemission from seven groups on silicon. Between channels, a change in the insulator's conduction edge over the channel's valence edge was 0.68 eV off (root mean square), where 0.5 was allowed and predicting no change gives 0.70. A change of insulator was 0.69 eV off for electrons, against 0.64, and 0.87 for holes, against 0.92. Without silica, both were about twice as far off as predicting no change. Against internal photoemission, the conduction edges of insulators other than silica lay 0.5 eV too low on silicon, on average, and 0.5 eV too high on germanium. Barriers for holes were 0.7 eV too high on average, and Al₂O₃'s and HfO₂'s on silicon 0.9 to 2.3 eV too high. Nine of the alloy channels weren't compared, SiGe among them. The channel's gap, which the barrier for electrons subtracts, is unchecked, as are the density, the permittivity and the bonds.", "properties": {}}, "caveats": ["The potential feels no long-range field, and it sets where the ions near the interface end up, and so the interface's dipole. Melting eight pairs again in r²SCAN moved their mean barriers by up to 0.7 eV, and the standard errors leave that out.", "A stack has a gap if r²SCAN gives it over 0.3 eV at its one k-point. The others are averaged in, and the mean is unsound if they are the majority.", "By our own rule, a cell is partly crystallised if its cations' strongest Bragg peak is over half a perfect crystal's. Glassy ones have 0.15 to 0.4 of it, and some lie between.", "The hybrid's gaps of these glasses can miss those of real films by about 2 eV either way. Silica's is 9.9 eV against a measured 8.9 (Afanas'ev and Stesmans, 2000)."], "this_stack": {"electron_barrier_ev": 1.439, "hole_barrier_ev": 2.777, "r2scan_gap_at_one_k_point_ev": 1.632}, "mean_of_all_stacks": {"electron_barrier_ev": 1.472, "hole_barrier_ev": 2.744, "percent_with_a_gap": 100.0}, "partly_crystallised": false, "strongest_bragg_peak_of_the_cations": 0.348, "mean_atom_of_the_channel_faces": {"bonds_to_insulator_anions": 2.062, "bonds_to_insulator_cations": 0.062, "bonds_along_the_face": 0.0, "share_with_under_four_bonds": 0.062}, "largest_force_left_ev_angstrom": 0.073, "quench_ps": 13.8, "structure_from_learned_potential": {"lattice_angstrom": [[11.336, 0.0, 0.0], [0.0, 11.336, 0.0], [0.0, 0.0, 30.665]], "sites_fractional": [["Ga", 0.9698, 0.0106, 0.4662], ["Ga", 0.2691, 0.261, 0.4687], ["Ga", 0.0219, 0.4963, 0.4682], ["Ga", 0.2244, 0.7205, 0.4641], ["Ga", 0.5166, 0.9956, 0.459], ["Ga", 0.7116, 0.2113, 0.469], ["Ga", 0.4832, 0.4796, 0.4594], ["Ga", 0.7715, 0.7791, 0.457], ["As", 0.1315, 0.3688, 0.4182], ["As", 0.3781, 0.1247, 0.4197], ["As", 0.1188, 0.8805, 0.4243], ["As", 0.3715, 0.6241, 0.4166], ["As", 0.6208, 0.3604, 0.4184], ["As", 0.8663, 0.1358, 0.4157], ["As", 0.6282, 0.8722, 0.4095], ["As", 0.88, 0.6172, 0.4222], ["Ga", 0.0012, 0.2523, 0.3705], ["Ga", 0.2482, 0.9987, 0.3737], ["Ga", 0.0, 0.7506, 0.3732], ["Ga", 0.2495, 0.4973, 0.3701], ["Ga", 0.4966, 0.2462, 0.3697], ["Ga", 0.7528, 0.0037, 0.3681], ["Ga", 0.4969, 0.7467, 0.3688], ["Ga", 0.75, 0.4968, 0.3731], ["As", 0.125, 0.125, 0.3235], ["As", 0.375, 0.375, 0.3235], ["As", 0.125, 0.625, 0.3235], ["As", 0.375, 0.875, 0.3235], ["As", 0.625, 0.125, 0.3235], ["As", 0.875, 0.375, 0.3235], ["As", 0.625, 0.625, 0.3235], ["As", 0.875, 0.875, 0.3235], ["Ga", 0.0, 0.0, 0.2773], ["Ga", 0.25, 0.25, 0.2773], ["Ga", 0.0, 0.5, 0.2773], ["Ga", 0.25, 0.75, 0.2773], ["Ga", 0.5, 0.0, 0.2773], ["Ga", 0.75, 0.25, 0.2773], ["Ga", 0.5, 0.5, 0.2773], ["Ga", 0.75, 0.75, 0.2773], ["As", 0.125, 0.375, 0.2311], ["As", 0.375, 0.125, 0.2311], ["As", 0.125, 0.875, 0.2311], ["As", 0.375, 0.625, 0.2311], ["As", 0.625, 0.375, 0.2311], ["As", 0.875, 0.125, 0.2311], ["As", 0.625, 0.875, 0.2311], ["As", 0.875, 0.625, 0.2311], ["Ga", 0.0, 0.25, 0.1848], ["Ga", 0.25, 0.0, 0.1848], ["Ga", 0.0, 0.75, 0.1848], ["Ga", 0.25, 0.5, 0.1848], ["Ga", 0.5, 0.25, 0.1848], ["Ga", 0.75, 0.0, 0.1848], ["Ga", 0.5, 0.75, 0.1848], ["Ga", 0.75, 0.5, 0.1848], ["As", 0.125, 0.125, 0.1386], ["As", 0.375, 0.375, 0.1386], ["As", 0.125, 0.625, 0.1386], ["As", 0.375, 0.875, 0.1386], ["As", 0.625, 0.125, 0.1386], ["As", 0.875, 0.375, 0.1386], ["As", 0.625, 0.625, 0.1386], ["As", 0.875, 0.875, 0.1386], ["Ga", 0.9944, 0.0036, 0.0884], ["Ga", 0.2444, 0.2533, 0.0905], ["Ga", 0.0012, 0.5043, 0.0883], ["Ga", 0.2477, 0.7498, 0.0928], ["Ga", 0.5007, 0.0023, 0.0936], ["Ga", 0.7519, 0.249, 0.0912], ["Ga", 0.4947, 0.5082, 0.0956], ["Ga", 0.7552, 0.7526, 0.0899], ["As", 0.125, 0.3778, 0.0404], ["As", 0.382, 0.1325, 0.0471], ["As", 0.1336, 0.8814, 0.044], ["As", 0.3664, 0.6165, 0.0471], ["As", 0.6277, 0.3925, 0.0535], ["As", 0.8659, 0.1285, 0.0366], ["As", 0.6377, 0.8936, 0.0454], ["As", 0.8862, 0.6415, 0.0376], ["Ga", 0.9728, 0.2813, 0.9928], ["Ga", 0.2793, 0.9934, 0.0008], ["Ga", 0.0494, 0.7463, 0.9904], ["Ga", 0.2645, 0.4799, 0.9876], ["Ga", 0.5038, 0.2752, 0.0072], ["Ga", 0.6911, 0.0638, 0.987], ["Ga", 0.4756, 0.7809, 0.0212], ["Ga", 0.7557, 0.499, 0.0028], ["Zr", 0.7894, 0.961, 0.7257], ["O", 0.1311, 0.8756, 0.7768], ["O", 0.4013, 0.3592, 0.9734], ["O", 0.7278, 0.0781, 0.5897], ["O", 0.901, 0.8642, 0.6866], ["Zr", 0.9935, 0.4993, 0.7062], ["O", 0.3731, 0.5705, 0.9459], ["O", 0.4271, 0.0235, 0.7916], ["Zr", 0.4034, 0.8488, 0.5537], ["O", 0.7277, 0.7542, 0.7514], ["Zr", 0.1575, 0.9557, 0.8985], ["O", 0.412, 0.1773, 0.7107], ["Zr", 0.3955, 0.4124, 0.9086], ["O", 0.2961, 0.5419, 0.8658], ["O", 0.1998, 0.4628, 0.5747], ["O", 0.297, 0.825, 0.9085], ["O", 0.7079, 0.6751, 0.829], ["O", 0.7343, 0.4344, 0.7803], ["O", 0.2661, 0.0142, 0.6519], ["O", 0.0327, 0.0154, 0.6238], ["Zr", 0.9905, 0.1373, 0.6736], ["O", 0.6126, 0.3513, 0.6508], ["Zr", 0.5374, 0.1468, 0.7637], ["Zr", 0.8206, 0.5989, 0.7828], ["O", 0.6634, 0.1966, 0.8178], ["O", 0.5097, 0.2902, 0.5688], ["O", 0.053, 0.8193, 0.9329], ["O", 0.0465, 0.2367, 0.5976], ["O", 0.9074, 0.6596, 0.7255], ["O", 0.5775, 0.9234, 0.5637], ["O", 0.4066, 0.8867, 0.9823], ["O", 0.453, 0.0506, 0.8818], ["O", 0.8232, 0.6991, 0.9079], ["O", 0.5417, 0.135, 0.636], ["O", 0.6402, 0.9854, 0.7604], ["Zr", 0.1363, 0.3681, 0.6267], ["O", 0.6671, 0.5143, 0.9509], ["O", 0.9512, 0.3113, 0.7011], ["Zr", 0.2892, 0.5287, 0.7195], ["O", 0.6507, 0.5823, 0.6112], ["O", 0.6671, 0.9418, 0.8508], ["O", 0.8626, 0.6805, 0.6374], ["O", 0.6287, 0.2145, 0.9745], ["O", 0.2624, 0.703, 0.8086], ["O", 0.8283, 0.1216, 0.7055], ["O", 0.9604, 0.0988, 0.5177], ["Zr", 0.4104, 0.5924, 0.8167], ["O", 0.4501, 0.2537, 0.8057], ["O", 0.3678, 0.3907, 0.4886], ["O", 0.6928, 0.7777, 0.5109], ["O", 0.782, 0.5038, 0.6939], ["Zr", 0.9595, 0.7585, 0.8756], ["O", 0.9595, 0.6639, 0.8148], ["O", 0.0653, 0.0422, 0.7199], ["O", 0.4527, 0.8625, 0.6312], ["O", 0.0087, 0.9249, 0.8561], ["O", 0.582, 0.6184, 0.6888], ["Zr", 0.3112, 0.8683, 0.7893], ["O", 0.2844, 0.491, 0.7828], ["O", 0.7501, 0.2557, 0.5256], ["O", 0.5734, 0.5253, 0.5048], ["O", 0.3117, 0.9119, 0.7232], ["Zr", 0.4745, 0.898, 0.9186], ["O", 0.7722, 0.1768, 0.9046], ["O", 0.8297, 0.8755, 0.5834], ["O", 0.0208, 0.2494, 0.9381], ["O", 0.4957, 0.6913, 0.569], ["O", 0.248, 0.2255, 0.5279], ["Zr", 0.654, 0.6285, 0.5437], ["Zr", 0.8209, 0.5082, 0.6131], ["Zr", 0.6343, 0.833, 0.8031], ["O", 0.6812, 0.8785, 0.6735], ["Zr", 0.7233, 0.3325, 0.925], ["O", 0.2096, 0.42, 0.9323], ["O", 0.2106, 0.1174, 0.7797], ["O", 0.1205, 0.6144, 0.74], ["Zr", 0.2914, 0.8316, 0.6612], ["O", 0.3092, 0.2776, 0.8771], ["O", 0.6438, 0.069, 0.4882], ["Zr", 0.2401, 0.6578, 0.917], ["Zr", 0.4701, 0.6196, 0.6297], ["O", 0.8169, 0.5563, 0.5531], ["O", 0.2699, 0.9661, 0.5687], ["O", 0.083, 0.4113, 0.8448], ["O", 0.1223, 0.6075, 0.4928], ["O", 0.9465, 0.4528, 0.7673], ["O", 0.4724, 0.7671, 0.8015], ["O", 0.8232, 0.3278, 0.5997], ["O", 0.7356, 0.4412, 0.8708], ["Zr", 0.3263, 0.1327, 0.8357], ["Zr", 0.1799, 0.6425, 0.5601], ["O", 0.1695, 0.4379, 0.6876], ["O", 0.623, 0.9902, 0.9393], ["Zr", 0.0472, 0.0364, 0.7989], ["Zr", 0.744, 0.7012, 0.6855], ["Zr", 0.0312, 0.7997, 0.7305], ["O", 0.912, 0.9194, 0.7701], ["O", 0.516, 0.5114, 0.8647], ["Zr", 0.9627, 0.8352, 0.6216], ["O", 0.9322, 0.1725, 0.7892], ["Zr", 0.2513, 0.0903, 0.7139], ["Zr", 0.7427, 0.9516, 0.5359], ["O", 0.2963, 0.2559, 0.6112], ["O", 0.1144, 0.7995, 0.6715], ["Zr", 0.6034, 0.3742, 0.8265], ["O", 0.8573, 0.902, 0.4834], ["O", 0.9821, 0.386, 0.5093], ["O", 0.0524, 0.7379, 0.5799], ["O", 0.1371, 0.126, 0.8622], ["Zr", 0.1288, 0.5596, 0.8164], ["O", 0.6527, 0.2718, 0.7351], ["O", 0.2932, 0.7079, 0.607], ["O", 0.5598, 0.2968, 0.8917], ["O", 0.2184, 0.0401, 0.9491], ["O", 0.5253, 0.4959, 0.778], ["Zr", 0.1926, 0.0924, 0.5991], ["Zr", 0.5967, 0.9708, 0.6263], ["Zr", 0.3522, 0.3555, 0.5549], ["O", 0.1568, 0.6303, 0.9753], ["Zr", 0.9257, 0.2576, 0.5438], ["Zr", 0.4473, 0.2904, 0.6531], ["O", 0.2615, 0.9552, 0.8434], ["Zr", 0.6717, 0.6165, 0.8953], ["O", 0.4302, 0.4185, 0.7015], ["O", 0.3527, 0.67, 0.6882], ["O", 0.1566, 0.2077, 0.6717], ["O", 0.0966, 0.6474, 0.8761], ["Zr", 0.6344, 0.1031, 0.8756], ["Zr", 0.6131, 0.4467, 0.7163], ["Zr", 0.1283, 0.2995, 0.892], ["O", 0.5504, 0.7485, 0.9025], ["O", 0.4311, 0.9055, 0.495], ["O", 0.8426, 0.3769, 0.9759], ["O", 0.9958, 0.4787, 0.636], ["O", 0.2845, 0.7383, 0.52], ["Zr", 0.8446, 0.2862, 0.7538], ["O", 0.4068, 0.4623, 0.6155], ["Zr", 0.6652, 0.2425, 0.5927]]}, "structure_after_r2scan": {"lattice_angstrom": [[11.336, 0.0, 0.0], [0.0, 11.336, 0.0], [0.0, 0.0, 30.665]], "sites_fractional": [["Ga", 0.9719, 0.0046, 0.4661], ["Ga", 0.2699, 0.2583, 0.4688], ["Ga", 0.0216, 0.4932, 0.4662], ["Ga", 0.2241, 0.7161, 0.4631], ["Ga", 0.514, 0.991, 0.4594], ["Ga", 0.7121, 0.2024, 0.4678], ["Ga", 0.484, 0.4785, 0.4608], ["Ga", 0.7733, 0.7733, 0.4563], ["As", 0.1328, 0.3653, 0.4176], ["As", 0.3785, 0.1226, 0.4198], ["As", 0.1191, 0.877, 0.424], ["As", 0.3727, 0.6213, 0.4166], ["As", 0.6211, 0.3583, 0.4194], ["As", 0.867, 0.1303, 0.4155], ["As", 0.628, 0.8688, 0.4101], ["As", 0.8806, 0.6145, 0.4208], ["Ga", 0.9998, 0.2506, 0.3705], ["Ga", 0.2479, 0.9976, 0.3734], ["Ga", 0.9998, 0.7498, 0.3727], ["Ga", 0.2495, 0.4962, 0.37], ["Ga", 0.4966, 0.2461, 0.3699], ["Ga", 0.7509, 0.0013, 0.3682], ["Ga", 0.4962, 0.7454, 0.3688], ["Ga", 0.7477, 0.4944, 0.3729], ["As", 0.125, 0.125, 0.3235], ["As", 0.375, 0.375, 0.3235], ["As", 0.125, 0.625, 0.3235], ["As", 0.375, 0.875, 0.3235], ["As", 0.625, 0.125, 0.3235], ["As", 0.875, 0.375, 0.3235], ["As", 0.625, 0.625, 0.3235], ["As", 0.875, 0.875, 0.3235], ["Ga", 0.0, 0.0, 0.2773], ["Ga", 0.25, 0.25, 0.2773], ["Ga", 0.0, 0.5, 0.2773], ["Ga", 0.25, 0.75, 0.2773], ["Ga", 0.5, 0.0, 0.2773], ["Ga", 0.75, 0.25, 0.2773], ["Ga", 0.5, 0.5, 0.2773], ["Ga", 0.75, 0.75, 0.2773], ["As", 0.125, 0.375, 0.2311], ["As", 0.375, 0.125, 0.2311], ["As", 0.125, 0.875, 0.2311], ["As", 0.375, 0.625, 0.2311], ["As", 0.625, 0.375, 0.2311], ["As", 0.875, 0.125, 0.2311], ["As", 0.625, 0.875, 0.2311], ["As", 0.875, 0.625, 0.2311], ["Ga", 0.0, 0.25, 0.1848], ["Ga", 0.25, 0.0, 0.1848], ["Ga", 0.0, 0.75, 0.1848], ["Ga", 0.25, 0.5, 0.1848], ["Ga", 0.5, 0.25, 0.1848], ["Ga", 0.75, 0.0, 0.1848], ["Ga", 0.5, 0.75, 0.1848], ["Ga", 0.75, 0.5, 0.1848], ["As", 0.125, 0.125, 0.1386], ["As", 0.375, 0.375, 0.1386], ["As", 0.125, 0.625, 0.1386], ["As", 0.375, 0.875, 0.1386], ["As", 0.625, 0.125, 0.1386], ["As", 0.875, 0.375, 0.1386], ["As", 0.625, 0.625, 0.1386], ["As", 0.875, 0.875, 0.1386], ["Ga", 0.9934, 0.0039, 0.0884], ["Ga", 0.2437, 0.253, 0.0908], ["Ga", 0.0013, 0.503, 0.0884], ["Ga", 0.2471, 0.7497, 0.0925], ["Ga", 0.5001, 0.0019, 0.0935], ["Ga", 0.7521, 0.248, 0.0911], ["Ga", 0.4946, 0.5081, 0.0954], ["Ga", 0.756, 0.7516, 0.0899], ["As", 0.1227, 0.3744, 0.0403], ["As", 0.3792, 0.1299, 0.0472], ["As", 0.1308, 0.8793, 0.0437], ["As", 0.3632, 0.6135, 0.0464], ["As", 0.6265, 0.39, 0.0534], ["As", 0.8621, 0.1241, 0.0366], ["As", 0.6357, 0.8915, 0.0444], ["As", 0.8847, 0.6387, 0.0374], ["Ga", 0.9689, 0.2762, 0.993], ["Ga", 0.2766, 0.9904, 0.0008], ["Ga", 0.0456, 0.7429, 0.9901], ["Ga", 0.2611, 0.4764, 0.9879], ["Ga", 0.5018, 0.2715, 0.0078], ["Ga", 0.684, 0.0568, 0.9869], ["Ga", 0.473, 0.7774, 0.0208], ["Ga", 0.754, 0.4951, 0.0026], ["Zr", 0.7812, 0.9492, 0.7251], ["O", 0.1244, 0.8677, 0.7766], ["O", 0.4, 0.3542, 0.9734], ["O", 0.7225, 0.0617, 0.5873], ["O", 0.8919, 0.8524, 0.6852], ["Zr", 0.9883, 0.4918, 0.7066], ["O", 0.3678, 0.5654, 0.9454], ["O", 0.4167, 0.0189, 0.7886], ["Zr", 0.3984, 0.8404, 0.553], ["O", 0.7212, 0.7498, 0.7503], ["Zr", 0.1528, 0.9511, 0.8985], ["O", 0.4084, 0.1703, 0.7087], ["Zr", 0.391, 0.4049, 0.9091], ["O", 0.289, 0.5353, 0.8657], ["O", 0.1985, 0.4581, 0.576], ["O", 0.2904, 0.819, 0.9092], ["O", 0.6993, 0.6673, 0.828], ["O", 0.7255, 0.4286, 0.7802], ["O", 0.2623, 0.0094, 0.6512], ["O", 0.0278, 0.0076, 0.6227], ["Zr", 0.9829, 0.1254, 0.6732], ["O", 0.6281, 0.3589, 0.6414], ["Zr", 0.5299, 0.141, 0.7617], ["Zr", 0.8151, 0.5945, 0.7818], ["O", 0.6592, 0.1928, 0.8165], ["O", 0.5052, 0.2821, 0.5697], ["O", 0.0458, 0.816, 0.9327], ["O", 0.0543, 0.2305, 0.5929], ["O", 0.9029, 0.6529, 0.7254], ["O", 0.5738, 0.9077, 0.5633], ["O", 0.4044, 0.8853, 0.9825], ["O", 0.4508, 0.0428, 0.8792], ["O", 0.8164, 0.6928, 0.9069], ["O", 0.5473, 0.1327, 0.635], ["O", 0.6327, 0.9799, 0.7595], ["Zr", 0.1321, 0.3599, 0.627], ["O", 0.6635, 0.5106, 0.951], ["O", 0.943, 0.3013, 0.7025], ["Zr", 0.2844, 0.5219, 0.7192], ["O", 0.652, 0.6145, 0.6202], ["O", 0.6697, 0.9373, 0.8485], ["O", 0.8674, 0.6593, 0.6382], ["O", 0.6262, 0.2092, 0.9752], ["O", 0.2551, 0.6964, 0.8087], ["O", 0.8215, 0.1101, 0.7052], ["O", 0.9713, 0.0985, 0.5157], ["Zr", 0.4022, 0.5879, 0.8176], ["O", 0.4451, 0.2463, 0.805], ["O", 0.3669, 0.3881, 0.4887], ["O", 0.6974, 0.7625, 0.5105], ["O", 0.7743, 0.4968, 0.6958], ["Zr", 0.9536, 0.7535, 0.8753], ["O", 0.9524, 0.6586, 0.8147], ["O", 0.061, 0.0312, 0.7185], ["O", 0.4485, 0.852, 0.6312], ["O", 0.0044, 0.9191, 0.8556], ["O", 0.5723, 0.6114, 0.6941], ["Zr", 0.304, 0.8622, 0.7885], ["O", 0.2788, 0.4857, 0.7825], ["O", 0.7516, 0.2472, 0.5244], ["O", 0.5702, 0.5248, 0.5069], ["O", 0.3023, 0.9048, 0.7221], ["Zr", 0.4669, 0.8937, 0.9183], ["O", 0.7673, 0.1728, 0.9038], ["O", 0.8226, 0.8591, 0.5833], ["O", 0.0178, 0.2423, 0.9386], ["O", 0.4878, 0.6801, 0.5695], ["O", 0.2501, 0.2211, 0.5279], ["Zr", 0.6508, 0.624, 0.5478], ["Zr", 0.798, 0.4738, 0.6224], ["Zr", 0.6285, 0.8254, 0.8021], ["O", 0.674, 0.8716, 0.6724], ["Zr", 0.7175, 0.3256, 0.9261], ["O", 0.2065, 0.4134, 0.9327], ["O", 0.2027, 0.111, 0.779], ["O", 0.1161, 0.608, 0.7396], ["Zr", 0.2831, 0.8283, 0.6599], ["O", 0.305, 0.2714, 0.8768], ["O", 0.642, 0.0624, 0.4889], ["Zr", 0.234, 0.6515, 0.9169], ["Zr", 0.465, 0.6215, 0.632], ["O", 0.7835, 0.5118, 0.5613], ["O", 0.2665, 0.9587, 0.5684], ["O", 0.0782, 0.4052, 0.8451], ["O", 0.1215, 0.6038, 0.4911], ["O", 0.9395, 0.4468, 0.7674], ["O", 0.4652, 0.7618, 0.8011], ["O", 0.8299, 0.2977, 0.6013], ["O", 0.7288, 0.434, 0.8713], ["Zr", 0.3202, 0.1264, 0.8347], ["Zr", 0.1767, 0.6352, 0.5588], ["O", 0.1635, 0.4326, 0.6875], ["O", 0.6169, 0.9875, 0.9379], ["Zr", 0.0406, 0.028, 0.7982], ["Zr", 0.7373, 0.6932, 0.6815], ["Zr", 0.0255, 0.793, 0.7295], ["O", 0.9069, 0.9103, 0.7686], ["O", 0.5092, 0.5058, 0.8654], ["Zr", 0.9569, 0.818, 0.6209], ["O", 0.9255, 0.1627, 0.7882], ["Zr", 0.2479, 0.086, 0.7129], ["Zr", 0.7378, 0.9381, 0.5354], ["O", 0.2975, 0.2532, 0.6128], ["O", 0.1075, 0.7911, 0.6703], ["Zr", 0.5977, 0.3669, 0.8277], ["O", 0.8564, 0.8981, 0.4833], ["O", 0.98, 0.3864, 0.508], ["O", 0.0467, 0.7296, 0.5766], ["O", 0.134, 0.12, 0.8624], ["Zr", 0.1218, 0.5533, 0.8162], ["O", 0.6429, 0.2672, 0.7318], ["O", 0.2855, 0.7054, 0.6061], ["O", 0.5545, 0.2901, 0.8918], ["O", 0.2187, 0.0356, 0.9482], ["O", 0.5156, 0.4878, 0.7796], ["Zr", 0.1881, 0.0869, 0.5981], ["Zr", 0.5916, 0.9633, 0.6255], ["Zr", 0.3507, 0.3523, 0.555], ["O", 0.1518, 0.6259, 0.9751], ["Zr", 0.9298, 0.2542, 0.542], ["Zr", 0.4576, 0.2905, 0.6485], ["O", 0.2571, 0.9482, 0.8431], ["Zr", 0.665, 0.6103, 0.8952], ["O", 0.4291, 0.4113, 0.6995], ["O", 0.3438, 0.6643, 0.6874], ["O", 0.1471, 0.1999, 0.6704], ["O", 0.0901, 0.6414, 0.876], ["Zr", 0.6321, 0.0951, 0.8743], ["Zr", 0.6028, 0.4473, 0.7208], ["Zr", 0.1245, 0.2934, 0.8924], ["O", 0.5454, 0.7459, 0.9018], ["O", 0.4267, 0.9005, 0.4945], ["O", 0.8398, 0.3726, 0.9756], ["O", 0.9814, 0.456, 0.6375], ["O", 0.2837, 0.7301, 0.5191], ["Zr", 0.8355, 0.2769, 0.7535], ["O", 0.4125, 0.4606, 0.6145], ["Zr", 0.6683, 0.2298, 0.5878]]}, "definitions": "The barrier for holes is the channel's valence edge less the insulator's, and that for electrons is the insulator's conduction edge less the channel's. By our own rule, the glass's valence edge passes over one filled level for every 20 anions, which in oxides usually puts it 0.2 to 0.7 eV under the highest, and with nitrogen can put it further. Its conduction edge passes over up to as many empty levels that are spread over fewer than ten atoms.", "run_times": ["r²SCAN and HSE06 on the channel's crystal in our DFT code (8 atoms): 46 s on 16 vCPUs (Intel Xeon).", "melt, quench and vibrations of the glass with PET-MAD, 6 runs (99 atoms): 888 to 1,535 s each on 4 vCPUs (AMD EPYC, Intel Xeon).", "r²SCAN relaxation of the glass in our DFT code, 6 runs (99 atoms): 70 to 394 s each on 16 vCPUs (AMD EPYC, Intel Xeon).", "levels of the glass in our DFT code, once with HSE06 and twice with dielectric-dependent PBE0, 6 runs (99 atoms): 195 to 486 s each on 16 vCPUs (AMD EPYC, Intel Xeon).", "melt and quench of the insulator on the channel with PET-MAD, 10 runs (226 atoms): 522 to 1,272 s each on 16 vCPUs (AMD EPYC, Intel Xeon).", "r²SCAN relaxation of the stack in our DFT code, 10 runs (226 atoms): 233 to 389 s each on 16 vCPUs (AMD EPYC, Intel Xeon)."]}